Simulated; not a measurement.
{"material": "amorphous Ni₈₀Si₂₀", "nominal_atomic_percent": {"Ni": 80.0, "Si": 20.0}, "how_its_cells_were_made": "The learned potential PET-MAD-S 1.6 cooled 6 melts of about 100 atoms (starting temperature 1700 to 1900 K) at 19 to 57 K/ps, with its pressure corrected to DFT's, to 45% of their starting temperature, and then to 300 K in a few ps. VASP, in r²SCAN at one k-point, with collinear spin from a ferromagnetic start, then relaxed each glass's atoms and volume at 0 K. So fast a quench leaves more disorder than a real glass has, and the composition may really crystallise or unmix.", "cell": "Number 5 of 5. One cell's values scatter about the glass's.", "atoms_in_the_cell": {"Ni": 80, "Si": 20}, "structure": {"method": "A learned potential's quench, relaxed in r²SCAN by VASP.", "cubic_cell_side_angstrom": 10.257, "positions_angstrom": {"Ni": [[0.54, 7.74, 0.42], [8.05, 1.24, 2.67], [0.61, 2.05, 5.23], [5.16, 3.35, 4.52], [1.58, 4.68, 9.45], [5.23, 4.01, 2.16], [5.61, 9.18, 4.2], [2.48, 0.75, 6.26], [8.42, 4.68, 10.05], [10.15, 9.89, 3.01], [6.51, 8.41, 0.12], [8.43, 6.88, 0.79], [3.8, 3.84, 8.46], [4.53, 6.35, 2.23], [10.1, 4.11, 7.84], [6.52, 1.41, 4.91], [4.64, 6.85, 4.76], [0.47, 1.85, 2.63], [8.51, 5.49, 5.26], [3.33, 7.01, 6.81], [4.07, 4.74, 6.13], [9.76, 6.25, 8.97], [2.71, 3.04, 4.91], [8.05, 7.33, 7.04], [9.32, 8.05, 5.04], [4.46, 0.88, 0.53], [1.87, 2.81, 7.41], [8.55, 5.52, 2.83], [1.92, 6.47, 2.57], [9.4, 9.54, 6.98], [4.27, 7.55, 9.14], [0.43, 0.04, 0.47], [3.25, 2.46, 2.52], [4.02, 10.18, 2.72], [2.26, 5.95, 4.99], [1.39, 8.17, 4.27], [7.29, 9.4, 5.83], [1.84, 7.03, 8.66], [8.99, 0.4, 9.0], [4.34, 8.51, 1.08], [8.04, 4.98, 7.62], [7.31, 3.37, 3.47], [7.54, 1.14, 7.08], [9.17, 3.46, 1.7], [1.91, 8.86, 1.96], [0.14, 2.49, 9.58], [3.48, 9.1, 5.26], [6.26, 4.13, 9.02], [6.36, 3.35, 6.74], [8.62, 8.28, 9.22], [9.81, 7.62, 2.58], [2.57, 9.34, 9.8], [8.11, 2.69, 8.77], [6.3, 5.69, 6.19], [5.57, 7.99, 6.93], [6.7, 7.51, 2.44], [0.16, 5.49, 1.11], [5.09, 9.73, 9.03], [2.08, 0.58, 3.84], [6.84, 6.49, 9.06], [6.91, 0.6, 0.03], [0.19, 6.56, 6.67], [1.25, 4.2, 3.24], [7.94, 9.27, 3.52], [0.49, 4.37, 5.6], [2.95, 4.61, 1.29], [2.53, 2.36, 10.08], [5.67, 1.68, 2.64], [4.28, 2.36, 6.59], [6.31, 5.46, 3.77], [4.76, 5.49, 0.01], [8.52, 9.36, 1.2], [1.18, 0.6, 8.33], [5.71, 1.86, 8.62], [1.45, 8.64, 6.72], [8.83, 0.81, 4.95], [6.95, 2.95, 0.83], [8.56, 3.11, 6.0], [5.19, 0.16, 6.61], [3.49, 1.11, 8.4]], "Si": [[0.43, 8.82, 8.75], [1.1, 3.42, 1.14], [2.74, 6.81, 0.47], [0.53, 10.02, 5.24], [3.59, 4.78, 3.62], [7.08, 9.41, 8.12], [0.16, 6.16, 4.18], [6.24, 9.81, 1.97], [3.44, 9.17, 7.61], [9.83, 1.78, 7.29], [4.95, 5.79, 7.95], [9.45, 3.35, 3.96], [1.99, 5.14, 7.24], [3.51, 8.05, 3.28], [2.31, 0.71, 1.4], [4.65, 3.1, 0.2], [6.72, 5.47, 1.23], [7.05, 7.38, 4.8], [8.91, 1.49, 0.68], [4.22, 1.17, 4.6]]}}, "density": {"method": "The volume that VASP's r²SCAN gave after the learned potential's quench.", "known_error": "Against 31 measured amorphous metals it was 3% high on average, and its root-mean-square error in a change was 9%.", "g_per_cm3": 8.09}}